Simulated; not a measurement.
{"formula": "SrFePtO6", "space_group": "P312", "property": "magnetocrystalline anisotropy and orbital moments", "method": {"name": "r²SCAN with spin–orbit coupling, by second variation with a local stand-in for r²SCAN's exchange–correlation kernel in the spins' response", "program": "dft", "known_error": "Our tests hardly cover such a crystal, and so don't give its error."}, "notes": ["These values belong to the calculated collinear order, which may well not be the real one, and another order would have others.", "Orbital moments are means over a site's atoms, within atomic spheres, in second variation, and positive where parallel to the atom's spin.", "With 4d and 5d ions we have set three insulators against measurements, whose sizes are uncertain by a factor of two or three. For SrRu₂O₆ and NaOsO₃ r²SCAN gave the measured easy axis, but a smaller size, by up to about five times, or fifteen with canting left out. For (NH₄)₂ReF₆, with rubidium standing in for its ammonium, it gave about twice the size that a powder's susceptibility suggests, and the other sign.", "The finest k-mesh has 600 points, with 135 empty bands and a smearing of 0.05 eV.", "The anisotropy is for 0 K, and includes the dipolar energy. We haven't tested the orbital moments against measurements.", "The remaining notes are on the crystal's structure and ground state.", "With spin–orbit coupling a gap in r²SCAN is usually too narrow, so it needn't be nearer the real one than the gap without.", "r²SCAN can choose the wrong magnetic order, or give one to a crystal that really has none."], "caution": "Some of these results are doubtful; see the notes after them.", "structure": {"cell": {"a": 5.059, "c": 5.377}, "sites": [["Sr", "1a", 0, 0, 0], ["Fe", "1d", "1/3", "2/3", 0.5], ["Pt", "1f", "2/3", "1/3", 0.5], ["O", "6l", 0.0181, 0.3837, 0.6938]], "relaxed_in": "r²SCAN", "starting_structure": "a calculated one from the Alexandria database"}, "values": {"anisotropy_constant_MJ_per_m3": -8.68, "anisotropy_energy_meV_per_magnetic_atom": -6.5, "easy_plane_at_right_angles_to": "[−0.06 0 1]", "direction_is_clear_of_the_known_error": null, "orbital_moments_μB": {"spins along [−0.06 0 1]": {"Fe": 0.015, "Pt": 0.064, "O": 0.007}, "spins along [1 0 0.05]": {"Fe": 0.008, "Pt": 0.068, "O": 0.011}}}, "ground_state": {"method": "r²SCAN", "program": "dft", "energy_above_hull_meV_per_atom": 51, "magnetic_order": "antiferromagnetic", "kind_of_order_is_decided_in_this_method": false}, "notes_on_the_results": {"notes": ["In the calculated order, spins are opposed in 2/3 of the Fe–Fe pairs at 5.06 Å and in all at 5.38 Å. The real crystal's pattern can be another.", "These values may be far off, even in sign, since it is an insulator whose Pt has 3 of one spin's d orbitals, and 3 of the other's, over 80% full.", "Spin–orbit coupling is added to the collinear state by second variation. In r²SCAN the spin moments within atomic spheres are Fe ±2.14; Pt ±0.27; O ±0.21, ±0.13 and 0.00 μB. Without spin–orbit coupling, and on a rough k-mesh, the gap is about 0.2 eV.", "The spins come out lying in the plane at right angles to [−0.06 0 1]. Along [−0.06 0 1] they cost 6.46 meV per magnetic atom more, so K = −8.68 MJ/m³, to within about 0.44 from the k-points and their smearing. The order has less symmetry than the crystal, and this is for the domain whose spins are reversed by the shortest step along [110] and kept by that along a.", "In meV per magnetic atom, the energy along [1 0 0.05] less that along [−0.06 0 1] is made of −6.43 from spin–orbit coupling in second variation and −0.02 from the dipolar fields of every atom's moment, an anion's too (without a sample's shape). Half the change in each element's spin–orbit energy is Sr −0.01, Fe +0.30, Pt −4.46, O +0.06. That splits what two elements cause together equally between them, and would add up to the first part if second order were exact. Here the shares add up to −4.11, which is far from it, so they are at best a rough guide to which element causes the anisotropy.", "The DFT code's own check of how the spins respond is poor here, so second variation may be far off a self-consistent result.", "The remaining notes are on the crystal's structure and ground state.", "The magnetic order is undecided, since the states that were compared may fill their orbitals differently.", "In its magnetic order, a distortion strains the crystal by up to 0.9% and shifts atoms by up to 0.01 Å, which is averaged out in the structure that is given.", "Without a U, the gap in r²SCAN of a compound with moments on an open d shell can be several times too narrow."]}, "run_times": {"this_property": ["r²SCAN single point with force-theorem magnetic anisotropy, 2 runs (18 atoms, 75 k-points, spin-polarised): 64 s and 4.7 min (600-point k-mesh for the non-self-consistent bands) on 16 vCPUs (AMD EPYC).", "pymatgen, Ewald sums of magnetic dipoles: 1 s on 4 vCPUs (AMD EPYC).", "Together these used 92 vCPU-minutes."]}}